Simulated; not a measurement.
{"formula": "LaB2O4Br", "space_group": "P-1", "property": "band gap", "method": {"name": "HSE06, without phonons or spin–orbit coupling, but for the values that name the coupling", "program": "dft", "known_error": "In our tests on crystals other than halides to which it gave 4 to 6 eV, HSE06 missed 14 measured band gaps by 0.4 eV on average, nearly always too narrow, and 28 edges of absorption by as much, either way."}, "notes": ["Coordinates of k are in the reciprocal axes of the conventional cell."], "structure": {"cell": {"a": 4.245, "b": 6.662, "c": 8.508, "alpha": 81.87, "beta": 89.4, "gamma": 72.08}, "sites": [["La", "2i", 0.2149, 0.0326, 0.2135], ["B", "2i", 0.1647, 0.3511, 0.8597], ["B", "2i", 0.4389, 0.4371, 0.1838], ["O", "2i", 0.1012, 0.4645, 0.1683], ["O", "2i", 0.1608, 0.1552, 0.9217], ["O", "2i", 0.3646, 0.7629, 0.7997], ["O", "2i", 0.4754, 0.3766, 0.8295], ["Br", "2i", 0.1438, 0.2143, 0.5429]], "relaxed_in": "r²SCAN", "starting_structure": "a calculated one from the Open Quantum Materials Database"}, "values": {"band_gap_eV": 5.5, "gap_type": "direct", "valence_top_at": "zone-boundary point k = (0, 0, 0.5)", "conduction_bottom_at": "zone-boundary point k = (0, 0, 0.5)", "least_direct_gap_eV": 5.5, "band_gap_with_spin_orbit_eV": 5.42}, "ground_state": {"method": "r²SCAN", "program": "dft", "energy_above_hull_meV_per_atom": 0, "band_gap_eV": 3.96, "magnetic_order": "none"}, "notes_on_the_results": {"notes": ["The valence bands are as high at a point near k = (0.15, 0.08, 0.12), to within 0.01 eV.", "The gap with spin–orbit coupling is HSE06's, less the 0.08 eV that the coupling takes from the gap in r²SCAN on this structure."]}, "run_times": {"this_property": ["HSE06 single point with band energies (16 atoms, 30 k-points, bands at 8 k-points): 27 s on 16 vCPUs (Intel Xeon).", "r²SCAN+SOC single point with band energies (16 atoms, 48 k-points, with a search for the band edges over many further k-points): 16 s on 16 vCPUs (Intel Xeon).", "Together these used 11 vCPU-minutes.", "Of these, the runs added for a study of the band edges with spin–orbit coupling (methods run: r²SCAN+SOC) used 4.3 vCPU-minutes.", "A calculation may also rest on runs that weren't added for it."]}}